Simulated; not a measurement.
{"formula": "Sr3CaIrO6", "space_group": "R-3c", "property": "magnetic ordering temperature, exchange couplings and magnons", "method": {"name": "r²SCAN fit to collinear orders' energies, with a classical Monte Carlo", "program": "The DFT code and UppASD 6.0.2", "known_error": "On insulators in our tests, it came within a quarter of the measured ordering temperature for 8 of 17, and was mostly too high."}, "notes": ["These values belong to the calculated collinear order, which may well not be the real one, and another order would have others.", "The Curie–Weiss temperature is much rougher than an ordering temperature, and can have the wrong sign where couplings compete.", "With the same couplings, quantum spins S would have mean-field and Curie–Weiss temperatures (S + 1)/S times as large as these classical ones.", "The values leave out spin–orbit coupling.", "The remaining notes are on the crystal's structure and ground state.", "The ground state's two gaps alone don't show whether spin–orbit coupling has inverted the bands.", "The magnetic orders were compared without spin–orbit coupling, which is strong on Ir, and can change which is lowest.", "r²SCAN can choose the wrong magnetic order, or give one to a crystal that really has none."], "caution": "Some of these results are doubtful; see the notes after them.", "structure": {"cell": {"a": 9.743, "c": 11.459}, "sites": [["Sr", "18e", 0.3639, 0, 0.25], ["Ca", "6a", 0, 0, 0.25], ["Ir", "6b", 0, 0, 0], ["O", "36f", 0.0239, 0.1798, 0.3946]], "relaxed_in": "r²SCAN", "starting_structure": "a calculated one from the Materials Project"}, "values": {"curie_temperature_K": null}, "ground_state": {"method": "r²SCAN", "program": "dft", "energy_above_hull_meV_per_atom": 0, "magnetic_order": "ferromagnetic"}, "notes_on_the_results": {"notes": ["The fit is too poor for any of the figures below to be given as a value. Such a misfit comes from couplings of more than two spins, from orbitals that are filled differently in different orders, or from longer couplings than could be fitted.", "The couplings are from the energies of collinear orders, with the relaxed crystal held. 10 runs were made, in cells of up to 44 atoms, of which 1 is left out, for moments that changed their sizes or directions. The k-meshes have 27 to 54 points.", "They are fitted to E = −Σ J e·e over pairs of unit vectors, so a positive J favours parallel spins. There are 3 couplings, out to 6.8 Å, which take in those of longer bonds. Of the couplings, 2 are too small to tell from none, and taken as none. The fit misses the energies by 9.3 meV per spin, where those energies span 56 meV per spin. The spins are Ir 1.0 μB, by the orders' net moments.", "The chief couplings in meV, each with the first atom's number of such neighbours: Ir–Ir +8.1 (6 at 5.94 Å).", "All of one atom's couplings add up to: Ir +48.6 meV.", "In the model this order is stable against every small turn, so no spiral, canting or other order lies lower.", "In a classical Monte Carlo (UppASD) it orders at 136 K, against 188 K in mean field. The Curie–Weiss temperature is +188 K.", "Magnons, by UppASD's linear spin-wave theory without anisotropy: their band is 194 meV wide, and the stiffness D of ħω = Dq² is 471 meV Å², the geometric mean of three principal values that run from 180 to 770. That is an exchange stiffness A of 1.2 pJ/m.", "The remaining notes are on the crystal's structure and ground state.", "A distortion to a lower symmetry strains the crystal by up to 0.8% and shifts atoms by up to 0.03 Å, which is averaged out in the structure that is given.", "Without a U, the gap in r²SCAN of a compound with moments on an open d shell can be several times too narrow."]}, "run_times": {"this_property": ["r²SCAN single point, 9 runs (spin-polarised): from 16 s (22 atoms, 54 k-points) to 9.9 min (44 atoms, 30 k-points) on 16 vCPUs, summing to 25 min.", "r²SCAN single point (22 atoms, 54 k-points, spin-polarised): 36 s on 4 vCPUs (AMD EPYC).", "UppASD, classical Heisenberg Monte Carlo temperature scan with the model's ground state and spin waves (2 spins and 6 couplings per cell, supercells of some thousands of spins): 33 s on 16 vCPUs (AMD EPYC).", "Together these used 6.7 vCPU-hours."]}}